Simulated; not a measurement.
{"formula": "CeUH2Br4", "space_group": "P-6m2", "property": "a calculation that gave no result", "of": {"calculation": "a calculation of field gradients", "settings": {"element": "Br", "spin_orbit": false}}, "method": {"name": "a calculation of field gradients, for the crystal as relaxed in r²SCAN+rVV10", "program": "dft"}, "notes": ["The remaining notes are on the crystal's structure and ground state.", "r²SCAN leaves the 4f electron of trivalent Ce at the Fermi level, which can make an insulator a metal. A partly filled 4f shell has several states in r²SCAN, and a calculation can end in one that is up to 0.1 eV per atom above the lowest.", "A partly filled 5f shell has several states in r²SCAN, and a calculation can end in one that is up to 0.1 eV per atom above the lowest, with another gap and another ranking of the magnetic orders.", "The ground state's moments on uranium are the spins alone, without the orbital moments that spin–orbit coupling brings. The real moments on uranium, and their order, may be quite different, or they may vanish.", "r²SCAN puts the filled 5f levels of uranium too high and the empty ones too low, so the real gap may be much wider than r²SCAN's, as it was by 1.5 to 2 eV in our tests of three dioxides.", "The ground state's two gaps alone don't show whether spin–orbit coupling has inverted the bands.", "r²SCAN+rVV10 can choose the wrong magnetic order, or give one to a crystal that really has none."], "caution": "The crystal's structure or ground state is in some doubt; see the notes after the results.", "structure": {"cell": {"a": 4.005, "c": 13.986}, "sites": [["Ce", "1a", 0, 0, 0], ["U", "1b", 0, 0, 0.5], ["H", "1c", "1/3", "2/3", 0], ["H", "1f", "2/3", "1/3", 0.5], ["Br", "2h", "1/3", "2/3", 0.3608], ["Br", "2i", "2/3", "1/3", 0.1397]], "relaxed_in": "r²SCAN+rVV10", "starting_structure": "a calculated one from the Open Quantum Materials Database"}, "ground_state": {"method": "r²SCAN+rVV10", "program": "dft", "energy_above_hull_meV_per_atom": 0, "magnetic_order": "antiferromagnetic"}, "notes_on_the_results": {"notes": ["The electrons settled in another state when they were calculated again.", "The remaining notes are on the crystal's structure and ground state.", "A distortion to a lower symmetry shifts atoms by up to 0.01 Å, which is averaged out in the structure that is given."]}, "run_times": {"this_calculation": ["r²SCAN+rVV10 single point with electric field gradients, 3 runs (16 atoms, 96 k-points, spin-polarised): 52 s to 2.5 min each on 16 vCPUs, summing to 4.7 min."]}}